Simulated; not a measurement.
{"material": "HfO2 with La on 12.5% of the cation sites and compensating vacancies on 3.12% of the O sites, as a (001) film at +2% biaxial strain", "wanted": "its permittivity, stiffness and piezoelectric constants", "series": ["HfO2 with 2n La on cation sites and n anion vacancies, in a cell of 32 formula units, as a (001) film at +2% strain: the number n changes", "Fluorite oxides with 4 La on cation sites and 2 anion vacancies, in a cell of 32 formula units, as a (001) film at +2% strain: the host changes", "HfO2 with 4 X on cation sites and 2 anion vacancies, in a cell of 32 formula units, as a (001) film at +2% strain: the element X changes", "HfO2 with 4 La on cation sites and 2 anion vacancies, in a cell of 32 formula units, as a (001) film: the strain changes"], "method": "Plane-wave PAW DFT in our DFT code, at 0 K, in a neutral periodic cell of 32 formula units, Hf28La4O62, with a smooth cutoff centred at 570 eV (510 in HSE06). Structures were searched with the learned potential PET-MAD, and relaxed on the forces of r²SCAN+rVV10. The cations are in one fixed quasi-random arrangement. Vacancies and guest anions are on the lowest sites that a search of each stress-free phase found. The search for the tetragonal phase leans against forms in which Hf and Zr lose their eighth bond, so such a form can lie lower. The film is a bulk cell with no surfaces, whose plane is held at this strain from the same composition's stress-free polar phase (positive is tensile). It can stretch and shear out of that plane. The other phases are clamped to that plane, each in the lowest of the orientations that fit it best. One that wasn't found may last in an orientation that fits less well. Values in r²SCAN, PBEsol and LDA are each relaxed again in that functional, on its own lattice. Gaps are between the last filled and the first empty level on four k-points that include Γ, after a search for lower electronic states, and HSE06's are on the r²SCAN+rVV10 structures. Optical permittivities and Born charges are by perturbation theory, on k-points that our DFT code refines. The ions' harmonic response, the stiffness and the Berry phases are by finite differences on the k-point (¼, ¼, ¼).", "definitions": "Permittivities are relative and at fixed strain, stiffnesses are at fixed field, and piezoelectric constants are the proper ones. All are those of one domain, with no part from moving walls, hopping defects or a change of phase. Axes 1, 2 and 3 are x, y and z, which lie along or near each cell's a, b and c. In the polar phase a is the long axis, and c points along the polarisation as counted from the fluorite structure. The tetragonal phase has a cell like the fluorite's, and its fourfold axis is that of its largest shift, which is usually a. d33f is along the normal of the film, with the plane across it clamped. A mean is a third of the trace. Stiffnesses are the slopes of the stress in the strained state, and C13 is that of σ3. The effective polar frequency is that at which one vibration with all the Born charges' strength would give the ions' part of the permittivity. The shifts are means along axis 3, for a field or a strain along it, and linearity is tested only there. Coordinations are Hoppe's effective ones.", "known_errors": ["Mean errors of r²SCAN+rVV10 against measurements at room temperature, with marks that were set beforehand: monoclinic and polar fluorites' static permittivity, 17% on 4 values (mark 25%); bulk yttria-stabilised zirconia's static permittivity, 21% on 4 values (mark 20%) and 44% on 1 change with doping, which misses; doped tetragonal and cubic films' static permittivity, 41% on 6 values (mark 25%), which misses; yttria-stabilised zirconia's optical permittivity, 9% on 1 value (mark 10%).", "For HfO2 and its alloys alone, the sizes were off by these amounts: static permittivity −31 to +145% (8 values).", "For ZrO2 and its alloys alone, the sizes were off by these amounts: static permittivity −11 to +27% (6 values); optical permittivity +9% (1 value).", "Laboratories differ by up to about half on these permittivities. Stiffnesses, piezoelectric constants, strained films and uncompensated vacancies weren't checked against measurements.", "Against denser k-meshes, in one or two doped cells, the semilocal permittivities, stiffnesses and e33 moved by 0.2% at most, and the shears' e by under 2%, but the one k-point splits tetragonal HfO2's two equal principal values by up to 6%.", "In 16 polar cells VASP, along our DFT code's patterns of shifts, differed on average by 2.9% in the ions' part of ε33, 3.7% in e33 and 0.6% in C33.", "In 3 doped hafnias, the standard deviation between two or three quasi-random arrangements was 0 to 2% in the monoclinic phase's mean static permittivity, 1 to 5% in the polar one's, 18 to 39% in the tetragonal one's and 7 to 43% in e33.", "In 5 doped zirconias, the standard deviation between two or three quasi-random arrangements was 0 to 1% in the monoclinic phase's mean static permittivity, 1 to 10% in the polar one's, 2 to 7% in the tetragonal one's and 3 to 32% in e33."], "doubts": ["Some of these results are doubtful; see the notes after them."], "phases": {"polar orthorhombic (Pca2₁)": {"mean_static_permittivity": {"r²SCAN+rVV10": 25.9, "r²SCAN": 27.9, "PBEsol": 28.1, "LDA": 25.8}, "static_permittivity_normal_to_the_film": {"r²SCAN+rVV10": 27.9, "r²SCAN": 30.8, "PBEsol": 30.5, "LDA": 27.6}, "static_permittivity_11_22_33": {"r²SCAN+rVV10": [22.3, 27.6, 27.9], "r²SCAN": [22.6, 30.3, 30.8], "PBEsol": [23.3, 30.4, 30.5], "LDA": [22.4, 27.3, 27.6]}, "mean_optical_permittivity": {"r²SCAN+rVV10": 4.64, "r²SCAN": 4.6, "PBEsol": 5.03, "LDA": 5.06}, "e33_C_per_m2": {"r²SCAN+rVV10": -1.2, "r²SCAN": -1.35, "PBEsol": -1.17, "LDA": -1.19}, "e31_C_per_m2": {"r²SCAN+rVV10": -1.84, "r²SCAN": -2.19, "PBEsol": -1.72, "LDA": -1.49}, "e32_C_per_m2": {"r²SCAN+rVV10": -1.57, "r²SCAN": -2.05, "PBEsol": -1.7, "LDA": -1.4}, "e15_C_per_m2": {"r²SCAN+rVV10": -0.19, "r²SCAN": -0.12, "PBEsol": -0.11, "LDA": -0.17}, "e24_C_per_m2": {"r²SCAN+rVV10": 0.36, "r²SCAN": 0.15, "PBEsol": 0.38, "LDA": 0.51}, "d33f_pm_per_V": {"r²SCAN+rVV10": -3.95, "r²SCAN": -5.09, "PBEsol": -4.29, "LDA": -3.92}, "C11_C22_C33_GPa": {"r²SCAN+rVV10": [250, 332, 344], "r²SCAN": [225, 311, 337], "PBEsol": [248, 316, 332], "LDA": [265, 344, 349]}, "C23_C13_C12_GPa": {"r²SCAN+rVV10": [117, 90, 84], "r²SCAN": [108, 79, 73], "PBEsol": [112, 91, 83], "LDA": [122, 101, 95]}, "C44_C55_C66_GPa": {"r²SCAN+rVV10": [73, 46, 69], "r²SCAN": [69, 37, 56], "PBEsol": [69, 41, 62], "LDA": [75, 48, 73]}, "gap_eV": {"r²SCAN+rVV10": 4.26, "r²SCAN": 4.33, "PBEsol": 3.81, "LDA": 3.76, "HSE06": 5.39}, "lattice_constants_A": {"r²SCAN+rVV10": [5.374, 5.196, 5.081], "r²SCAN": [5.395, 5.209, 5.099], "PBEsol": [5.366, 5.193, 5.078], "LDA": [5.315, 5.15, 5.031]}, "what_explains_them_in_r²SCAN+rVV10": {"angles_deg": [89.1, 90.5, 90.0], "volume_per_cation_site_A3": 35.46, "density_g_per_cm3": 9.578, "by_element": {"La": {"coordination": 7.1, "bond_A": 2.442, "bader_charge_e": 2.16, "mean_born_charge_e": 4.23, "shift_against_O_pm_per_MV_per_cm": 1.21, "shift_against_O_pm_per_percent_of_strain": -1.64}, "Hf": {"coordination": 6.3, "bond_A": 2.132, "bader_charge_e": 2.72, "mean_born_charge_e": 5.15, "shift_against_O_pm_per_MV_per_cm": 1.04, "shift_against_O_pm_per_percent_of_strain": -0.8}, "O": {"coordination": 3.1, "bond_A": 2.146, "bader_charge_e": -1.37, "mean_born_charge_e": -2.6}}, "mean_stress_in_the_plane_GPa": 6.6, "anions'_mean_polar_shift_A": 0.197, "vacancies'_and_guest_anions'_sites": [{"what": "anion vacancy", "bonded_sites": ["Hf", "Hf", "La"], "nearest_dopant_A": 2.1, "nearest_vacancy_A": 6.0}, {"what": "anion vacancy", "bonded_sites": ["Hf", "Hf", "Hf", "Hf"], "nearest_dopant_A": 4.2, "nearest_vacancy_A": 6.0}], "effective_polar_frequency_per_cm": 259, "ions'_part_of_the_permittivity_33": {"linear": 23.3, "between fields of ±1 MV/cm": 23.4}, "with_the_ions_clamped": {"e33_C_per_m2": 0.41, "C33_GPa": 406}, "ions'_part_of_e33_C_per_m2": {"linear": -1.61, "between strains of ±0.5%": -1.61}}}, "tetragonal (P4₂/nmc)": {"orientation": "It has its fourfold axis in the film's plane.", "mean_static_permittivity": {"r²SCAN+rVV10": 30.2, "r²SCAN": 30.3, "PBEsol": 33.1, "LDA": 27.4}, "static_permittivity_normal_to_the_film": {"r²SCAN+rVV10": 36.3, "r²SCAN": 36.1, "PBEsol": 40.7, "LDA": 30.3}, "static_permittivity's_principal_values": {"r²SCAN+rVV10": [22.1, 28.6, 39.8], "r²SCAN": [22.7, 29.1, 39.1], "PBEsol": [23.4, 30.1, 45.8], "LDA": [22.8, 28.2, 31.1]}, "mean_optical_permittivity": {"r²SCAN+rVV10": 4.62, "r²SCAN": 4.58, "PBEsol": 5.01, "LDA": 5.06}, "gap_eV": {"r²SCAN+rVV10": 4.56, "r²SCAN": 4.58, "PBEsol": 4.09, "LDA": 3.94, "HSE06": 5.71}, "lattice_constants_A": {"r²SCAN+rVV10": [5.374, 5.196, 5.079], "r²SCAN": [5.395, 5.209, 5.095], "PBEsol": [5.366, 5.193, 5.075], "LDA": [5.315, 5.15, 5.017]}, "share_of_Hf_and_Zr_with_eight_bonds_of_those_that_vacancies_allow": {"r²SCAN+rVV10": 0.1, "r²SCAN": 0.1, "PBEsol": 0.1, "LDA": 0.24}, "what_explains_them_in_r²SCAN+rVV10": {"angles_deg": [89.2, 89.8, 90.0], "volume_per_cation_site_A3": 35.45, "density_g_per_cm3": 9.581, "by_element": {"La": {"coordination": 7.2, "bond_A": 2.457, "bader_charge_e": 2.15, "mean_born_charge_e": 4.21, "shift_against_O_pm_per_MV_per_cm": 1.2}, "Hf": {"coordination": 6.2, "bond_A": 2.13, "bader_charge_e": 2.72, "mean_born_charge_e": 5.15, "shift_against_O_pm_per_MV_per_cm": 1.51}, "O": {"coordination": 3.1, "bond_A": 2.147, "bader_charge_e": -1.37, "mean_born_charge_e": -2.6}}, "mean_stress_in_the_plane_GPa": 6.3, "anions'_mean_tetragonal_shift_along_a_b_c_A": [0.25, 0.01, 0.02], "vacancies'_and_guest_anions'_sites": [{"what": "anion vacancy", "bonded_sites": ["Hf", "Hf", "Hf", "Hf"], "nearest_dopant_A": 4.2, "nearest_vacancy_A": 6.1}, {"what": "anion vacancy", "bonded_sites": ["Hf", "Hf", "Hf", "Hf"], "nearest_dopant_A": 4.2, "nearest_vacancy_A": 6.1}], "effective_polar_frequency_per_cm": 236, "ions'_part_of_the_permittivity_33": {"linear": 31.6, "between fields of ±1 MV/cm": 32.3}}}, "monoclinic (P2₁/c)": {"orientation": "It has its long axis (when stress-free) in the film's plane and its twofold axis in the film's plane.", "mean_static_permittivity": {"r²SCAN+rVV10": 18.6, "r²SCAN": 19.2, "PBEsol": 19.5, "LDA": 18.5}, "static_permittivity_normal_to_the_film": {"r²SCAN+rVV10": 20.7, "r²SCAN": 21.3, "PBEsol": 21.7, "LDA": 20.5}, "static_permittivity's_principal_values": {"r²SCAN+rVV10": [16.3, 18.9, 20.8], "r²SCAN": [16.7, 19.4, 21.4], "PBEsol": [17.0, 19.7, 21.7], "LDA": [16.1, 18.7, 20.6]}, "mean_optical_permittivity": {"r²SCAN+rVV10": 4.51, "r²SCAN": 4.48, "PBEsol": 4.88, "LDA": 4.91}, "gap_eV": {"r²SCAN+rVV10": 4.18, "r²SCAN": 4.22, "PBEsol": 3.69, "LDA": 3.65, "HSE06": 5.28}, "lattice_constants_A": {"r²SCAN+rVV10": [5.374, 5.196, 5.183], "r²SCAN": [5.395, 5.209, 5.2], "PBEsol": [5.366, 5.193, 5.188], "LDA": [5.315, 5.15, 5.144]}, "what_explains_them_in_r²SCAN+rVV10": {"angles_deg": [89.9, 98.6, 90.0], "volume_per_cation_site_A3": 35.77, "density_g_per_cm3": 9.495, "by_element": {"La": {"coordination": 6.5, "bond_A": 2.39, "bader_charge_e": 2.14, "mean_born_charge_e": 4.26, "shift_against_O_pm_per_MV_per_cm": 0.81}, "Hf": {"coordination": 6.4, "bond_A": 2.123, "bader_charge_e": 2.71, "mean_born_charge_e": 5.09, "shift_against_O_pm_per_MV_per_cm": 0.64}, "O": {"coordination": 3.2, "bond_A": 2.136, "bader_charge_e": -1.36, "mean_born_charge_e": -2.57}}, "mean_stress_in_the_plane_GPa": 0.2, "vacancies'_and_guest_anions'_sites": [{"what": "anion vacancy", "bonded_sites": ["Hf", "Hf", "La"], "nearest_dopant_A": 2.1, "nearest_vacancy_A": 5.5}, {"what": "anion vacancy", "bonded_sites": ["Hf", "Hf", "Hf"], "nearest_dopant_A": 3.6, "nearest_vacancy_A": 5.5}], "effective_polar_frequency_per_cm": 317, "ions'_part_of_the_permittivity_33": {"linear": 16.1, "between fields of ±1 MV/cm": 16.1}}}}, "changes": {"from": "HfO2 with La on 12.5% of the cation sites and compensating vacancies on 3.12% of the O sites, as a (001) film at 0% biaxial strain", "the polar phase's static permittivity normal to the film": {"r²SCAN+rVV10": 1.4, "r²SCAN": 3.5, "PBEsol": 2.4, "LDA": 0.2, "methods_agree_on_the_sign": "too close to tell"}, "the polar phase's e33, in C/m²": {"r²SCAN+rVV10": -0.56, "r²SCAN": -0.71, "PBEsol": -0.53, "LDA": -0.51, "methods_agree_on_the_sign": "yes"}, "the polar phase's d33 with its plane clamped, in pm/V": {"r²SCAN+rVV10": -2.18, "r²SCAN": -3.25, "PBEsol": -2.44, "LDA": -2.04, "methods_agree_on_the_sign": "yes"}}, "r²SCAN+rVV10_structure_of_the_polar_phase": {"cell_A": [[10.748, 0.0, 0.0], [0.0, 10.391, 0.0], [-0.093, 0.153, 10.161]], "fractional_positions": {"La": "0.9899 0.9959 0.9934; 0.7570 0.5031 0.7552; 0.5019 0.5141 0.4947; 0.4980 0.2303 0.2520", "Hf": "0.9960 0.9900 0.5054; 0.0301 0.7447 0.7414; 0.0209 0.7510 0.2534; 0.9821 0.4883 0.0016; 0.9834 0.4927 0.4956; 0.0148 0.2629 0.7476; 0.0134 0.2580 0.2562; 0.7733 0.9994 0.7375; 0.7768 0.9925 0.2608; 0.7380 0.7668 0.0207; 0.7414 0.7644 0.5082; 0.7615 0.4842 0.2498; 0.7290 0.2513 0.9989; 0.7373 0.2563 0.4979; 0.4838 0.9833 0.9914; 0.4981 0.9935 0.5090; 0.4849 0.7562 0.7470; 0.5242 0.7701 0.2463; 0.4858 0.4853 0.0138; 0.5135 0.2545 0.7473; 0.2619 0.0009 0.7408; 0.2428 0.0114 0.2312; 0.2373 0.7509 0.0009; 0.2418 0.7480 0.4976; 0.2690 0.4843 0.7560; 0.2407 0.4890 0.2389; 0.2339 0.2593 0.0022; 0.2375 0.2676 0.5071", "O": "0.8307 0.8591 0.8757; 0.8967 0.8566 0.6323; 0.8758 0.8557 0.3850; 0.8783 0.8398 0.1379; 0.9447 0.5984 0.8318; 0.8393 0.6041 0.5594; 0.9262 0.5887 0.3137; 0.8105 0.5861 0.0524; 0.8741 0.3404 0.8847; 0.8942 0.3578 0.6205; 0.8655 0.3541 0.3762; 0.8871 0.3620 0.1332; 0.9306 0.0961 0.7955; 0.8256 0.0862 0.5605; 0.9468 0.0863 0.3276; 0.8184 0.1053 0.0965; 0.5889 0.8367 0.8926; 0.6362 0.9002 0.6331; 0.6232 0.8853 0.3846; 0.6401 0.8993 0.1332; 0.6132 0.6599 0.6383; 0.6677 0.6455 0.3476; 0.5770 0.6458 0.0984; 0.6002 0.3768 0.8821; 0.6397 0.3690 0.6281; 0.6328 0.3839 0.3699; 0.6368 0.3864 0.1206; 0.6821 0.1471 0.8211; 0.5672 0.1583 0.5673; 0.6852 0.1371 0.3389; 0.5735 0.1420 0.0551; 0.3486 0.8615 0.8665; 0.3864 0.8667 0.6077; 0.3889 0.8550 0.1205; 0.4475 0.5927 0.8484; 0.3361 0.6220 0.6216; 0.4034 0.7127 0.3817; 0.3276 0.5983 0.0951; 0.3625 0.3539 0.8778; 0.3815 0.3558 0.6312; 0.3454 0.3929 0.3756; 0.3676 0.3635 0.1218; 0.4345 0.0829 0.8166; 0.3252 0.1044 0.5793; 0.4095 0.0139 0.3330; 0.3345 0.0988 0.0756; 0.1135 0.8662 0.8668; 0.1445 0.8885 0.6202; 0.1294 0.8904 0.3735; 0.1433 0.8717 0.1281; 0.1897 0.6390 0.8392; 0.0863 0.6497 0.5745; 0.1740 0.6449 0.3363; 0.0748 0.6419 0.0880; 0.1152 0.3844 0.8789; 0.1395 0.3967 0.6285; 0.1040 0.3876 0.3758; 0.1256 0.3856 0.1237; 0.1756 0.1446 0.8408; 0.0790 0.1563 0.5785; 0.2001 0.1688 0.3352; 0.1036 0.1454 0.1131"}}, "notes_on_the_results": {"doubts": ["In every method the polar cell lies 29 to 32% of the way from the pure phase to the tetragonal phase, so its piezoelectric constants can be far from an undistorted one's.", "In every method the tetragonal cell has distorted with the cell's own period, and only 10 to 24% of the Hf and Zr that could have eight bonds keep them. That can halve its permittivity."]}, "run_times": ["one phase's search with PET-MAD, and its r²SCAN+rVV10 relaxations in our DFT code, 3 runs (94 atoms): 1,418 to 2,703 s each on 4 vCPUs (AMD EPYC).", "one phase's search with PET-MAD, and its r²SCAN+rVV10 relaxations in our DFT code, 3 runs (94 atoms): 2,529 to 3,217 s each on 8 vCPUs (AMD EPYC).", "one phase's r²SCAN+rVV10 relaxations in our DFT code as a clamped film, with starts and steps from PET-MAD, 3 runs (94 atoms): 219 to 318 s each on 8 vCPUs (Intel Xeon).", "r²SCAN+rVV10 relaxations and responses to fields and strains, for 3 phases, in our DFT code (94 atoms): 10,750 s on 16 vCPUs (Intel Xeon).", "the phases relaxed again in r²SCAN, in our DFT code, with steps from PET-MAD (94 atoms): 226 s on 8 vCPUs (AMD EPYC).", "r²SCAN relaxations and responses to fields and strains, for 3 phases, in our DFT code (94 atoms): 3,408 s on 16 vCPUs (Intel Xeon).", "the phases relaxed again in PBEsol, in our DFT code, with steps from PET-MAD (94 atoms): 164 s on 8 vCPUs (AMD EPYC).", "PBEsol relaxations and responses to fields and strains, for 3 phases, in our DFT code (94 atoms): 4,394 s on 16 vCPUs (Intel Xeon).", "the phases relaxed again in LDA, in our DFT code, with steps from PET-MAD (94 atoms): 225 s on 8 vCPUs (AMD EPYC).", "LDA relaxations and responses to fields and strains, for 3 phases, in our DFT code (94 atoms): 1,248 s on 16 vCPUs (AMD EPYC).", "HSE06 single points in our DFT code, with a search for lower electronic states (94 atoms): 32 s on one H100."]}